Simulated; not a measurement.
{"formula": "RbLaIn2Cl6", "space_group": "R3", "property": "refractive index and optical absorption", "method": {"name": "r²SCAN+rVV10 by independent particles, moved to HSE06's gap, without excitons, local fields, phonons or spin–orbit coupling", "program": "dft", "known_error": "In our tests on 54 crystals with direct gaps over 1.2 eV, it missed the refractive index measured below the gap by 3% on average, while Abbe numbers were about a quarter too high, and absorption near the edge was often only half the measured."}, "notes": ["r²SCAN+rVV10 misplaces the f levels of La, so the transitions from or to them are unreliable.", "The onsets rest on HSE06's gap, which is too narrow in such halides, and leave out excitons, which lower a real edge and so take back part of that error. In our tests on five, that gap lay from 1.5 eV under the measured edge of absorption to 0.3 above it.", "Coordinates of k are in the reciprocal axes of the conventional cell.", "The remaining notes are on the crystal's structure and ground state.", "The gap of a halide in r²SCAN+rVV10 is typically 25 to 35% too narrow, by our tests."], "caution": "Some of these results are doubtful; see the notes after them.", "values": {"refractive_index_at_long_wavelengths": 1.86, "electronic_permittivity": 3.46, "refractive_index_at_589_nm": 1.92, "refractive_index_at_589_nm_by_polarisation": {"across c": 1.92, "along c": 1.91}, "birefringence_at_long_wavelengths": 0.007, "birefringence_at_589_nm": 0.006, "abbe_number": 21, "onset_of_direct_absorption_at_1_per_μm_eV": 4.39, "onset_above_band_gap_eV": 0.16, "onset_of_direct_absorption_at_10_per_μm_eV": 4.61, "direct_absorption_at_589_nm_per_μm": 0, "efficiency_of_an_ideal_solar_cell_0.5_μm_thick_by_direct_absorption_percent": 0.0}, "structure": {"cell": {"a": 8.09, "c": 17.331}, "sites": [["Rb", "3a", 0, 0, 0], ["La", "3a", 0, 0, 0.47], ["In", "3a", 0, 0, 0.2368], ["In", "3a", 0, 0, 0.754], ["Cl", "9b", 0.0109, 0.7521, 0.3586], ["Cl", "9b", -0.0079, 0.3987, 0.2044]], "relaxed_in": "r²SCAN+rVV10", "starting_structure": "a calculated one from the Alexandria database"}, "ground_state": {"method": "r²SCAN+rVV10", "program": "dft", "energy_above_hull_meV_per_atom": 94, "magnetic_order": "none"}, "notes_on_the_results": {"notes": ["Every transition is moved up by 0.80 eV, which makes the least direct gap 4.39 eV, as in HSE06. The band gap in HSE06 is 4.23 eV, and without phonons nothing is absorbed between the two.", "The transition across r²SCAN+rVV10's least direct gap, at the zone-boundary point k = (0, 0, 1.5), is weak: its Kane energy 2|p|²/m is 0.19 eV, as a mean over polarisations (0.00 across c and 0.56 along c). The first transition at that point whose mean Kane energy is 1 eV or more lies 0.67 eV higher.", "The polarisations' onsets lie close together: their spread, from where one reaches 1 per μm to where all do, is 0.03 eV.", "Up to 11 eV, the mean ε₂, smoothed by 0.1 eV, has peaks of 5.0 at 5.1 eV, 4.5 at 6.5 eV, 4.7 at 7.4 eV and 3.5 at 9.4 eV.", "Spin–orbit coupling, which is left out, narrows the band gap by 0.06 eV, and may move the onsets by as much.", "The remaining notes are on the crystal's structure and ground state.", "The crystal's relaxation moved far from the starting structure."]}, "run_times": {"this_property": ["HSE06 single point with band energies (10 atoms, 3×3×3 k-mesh, bands at 4 k-points): 26 s on 16 vCPUs (Intel Xeon).", "r²SCAN+rVV10 single point with independent-particle optics (10 atoms, 4×4×4 k-mesh, 113 bands, k·p interpolation between the k-points): 60 s on 4 vCPUs (Intel Xeon).", "r²SCAN+rVV10 single point with independent-particle optics (10 atoms, 4×4×4 k-mesh, 1 k-point for the optics, 40 empty bands): 48 s on 4 vCPUs (Intel Xeon).", "Together these used 14 vCPU-minutes."]}}